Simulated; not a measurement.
{"formula": "WPd4Ag", "space_group": "Pmmm", "property": "plasma frequency and Fermi velocity", "method": {"name": "r²SCAN", "program": "The DFT code and BoltzTraP2 26.3.1", "known_error": "In our tests on 28 metals, its plasma frequencies missed the measured ones by 13% in the median and were mostly too high, most of all in the magnets Fe and FeSn, at 1.7 and 2.6 times the measured."}, "notes": ["BoltzTraP2 interpolated the bands from 924 irreducible k-points. The sums over the Fermi surface are at 300 K, without spin–orbit coupling. The plasma frequency is Drude's, unscreened. All electrons are taken to have one mean free path λ, which isn't calculated. Correlations that make electrons heavier are left out."], "values": {"plasma_frequency_eV": 5.21, "rms_fermi_velocity_1e5_m_per_s": 5.69, "resistivity_times_mean_free_path_1e-16_ohm_m2": 10.9, "lowest_plasma_frequency_eV": 3.9, "highest_plasma_frequency_eV": 6.64, "resistivity_times_mean_free_path_along_best_axis_1e-16_ohm_m2": 7.08, "resistivity_times_mean_free_path_along_worst_axis_1e-16_ohm_m2": 19.4}, "structure": {"cell": {"a": 2.771, "b": 3.988, "c": 8.279}, "sites": [["W", "1a", 0, 0, 0], ["Pd", "2q", 0, 0, 0.3214], ["Pd", "2t", 0.5, 0.5, 0.1602], ["Ag", "1h", 0.5, 0.5, 0.5]], "relaxed_in": "r²SCAN", "starting_structure": "a calculated one from the Alexandria database"}, "ground_state": {"method": "r²SCAN", "program": "dft", "energy_above_hull_meV_per_atom": 33, "magnetic_order": "none"}, "notes_on_the_results": {"notes": ["The plasma frequency is 6.64 eV along a, 4.69 along b and 3.90 along c, with a root mean square of 5.21. On their own k-mesh, these sums have 0.49 states per eV and atom at the Fermi level.", "The resistivity times λ is 7.08 × 10⁻¹⁶ Ω m² along a, 12.1 along b and 19.4 along c, with a harmonic mean of 10.9."]}, "run_times": {"this_property": ["r²SCAN single point with band energies, 3 runs (6 atoms, 480 k-points): from 12 s (bands at 150 k-points) to 20 s (bands at 320 k-points) on 4 vCPUs (AMD EPYC), summing to 48 s.", "r²SCAN single point with band energies, 2 runs (6 atoms, 480 k-points): 12 s (bands at 378 k-points) and 13 s (bands at 924 k-points) on 16 vCPUs.", "BoltzTraP2, band interpolation and Boltzmann transport, 3 runs (6 atoms, 7 bands): from 6 s (150 irreducible k-points) to 7 s (924 irreducible k-points) on 4 vCPUs (AMD EPYC), summing to 20 s.", "Together these used 11 vCPU-minutes."]}}